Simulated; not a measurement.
{"formula": "Ca2Pt2ZnSn3", "space_group": "Cm", "property": "Bader charges", "method": {"name": "r²SCAN, with Bader's analysis of the density", "program": "our DFT code", "known_error": "In our tests on over 100 crystals, our DFT code's and VASP's mean charges of an element differed by 0.01 e in the median, and by about 0.3 e at most, in perchlorates, where our DFT code's match a calculation with all the electrons."}, "notes": ["Sites are numbered by element in the order of the structure's list, and are given only where an element's atoms differ by 0.05 e or more.", "A Bader charge is not an oxidation state: in a salt it's usually smaller, and in an alloy it also counts how the atoms share the space.", "Our own script averages the atoms' charges, and gives any maximum of the density on a bond between two like atoms of a non-metal or metalloid to those atoms.", "Electrons between the atoms, as in an electride, count as an atom's unless the density has a maximum there.", "The values leave out spin–orbit coupling."], "values": {"mean_charges_e": {"Ca": 1.39, "Pt": -1.53, "Zn": 0.14, "Sn": 0.05}, "charges_of_unlike_sites_e": {"Sn1": 0.09, "Sn2": -0.05, "Sn3": 0.1}, "mean_basin_volumes_Å3": {"Ca": 14.0, "Pt": 26.8, "Zn": 17.3, "Sn": 25.1}}, "structure": {"cell": {"a": 10.742, "b": 4.397, "c": 7.369, "beta": 90.26}, "sites": [["Ca", "2a", 0, 0, 0], ["Ca", "2a", 0.1432, 0, 0.4733], ["Pt", "2a", 0.2771, 0, 0.9972], ["Pt", "2a", 0.8572, 0, 0.4946], ["Zn", "2a", 0.7217, 0, 0.1906], ["Sn", "2a", 0.429, 0, 0.6981], ["Sn", "2a", 0.4301, 0, 0.2898], ["Sn", "2a", 0.7071, 0, 0.7992]], "relaxed_in": "r²SCAN", "starting_structure": "a calculated one from the Open Quantum Materials Database"}, "ground_state": {"method": "r²SCAN", "program": "our DFT code", "energy_above_hull_meV_per_atom": 12, "magnetic_order": "none"}, "run_times": {"this_property": ["Our DFT code, r²SCAN single point with Bader charges (8 atoms, 540 k-points): 18 s on 16 vCPUs (AMD EPYC)."]}}